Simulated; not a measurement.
{"series": "Core levels of the products of the adsorption of compounds of Mo on bare bixbyite Y₂O₃(111)", "what_changes": "the ligands", "about": "These values are gathered from the members' own records, and the series may have further members that aren't given here. A pair of members is compared in the methods that have both. The methods disagree on it if two put it in opposite orders, each by more than any stated margin, and it's otherwise too close to tell if one is within that margin. Signs are counted likewise. A percentage is null where the mean size is within the margin. Agreement between methods doesn't show that they're right.", "quantities": [{"quantity": "shift from the substrate's own line, of a surface atom that the species has changed, in eV", "methods_and_checks": ["Plane-wave PAW DFT in VASP 6.6.1, as the difference of total energies with and without a core hole, corrected on a surface for the hole's periodic images. Each functional takes the same structure, which r²SCAN+rVV10 in our DFT code relaxed, mostly from a learned potential's proposal. Each element's binding energies are tied to one measured line, so the functionals' agreement on their size shows little, and it's their changes between members that test them. The runs have a frozen core, and on our test molecules r²SCAN's 2p shifts of Al, Si, P and S were on average 6 to 7% larger than all-electron PySCF's, by up to 0.6 eV, and some metals' were off by as large a share or more. A small shift whose initial- and final-state parts nearly cancel can be off by a larger one. A member with unlike atoms of an element gives the sort that its note names. Unless the quantity names an element, that atom can be of another element from one member to the next, as the one that binds comes first. Outside metals each face has its own zero, its vacuum level, so a change of binding energy between faces includes that of their potentials, and spectra wouldn't show it as it stands. Members can differ in their site and coverage, and their own records have the known errors."], "members": [{"member": "MoO2Cl2", "note": "3d5/2 of surface Y bonded to 5 O, and to O of the species; its sort is unchecked against measurements", "r²SCAN": 0.46, "HSE06": 0.49, "PBEsol": 0.41}, {"member": "MoF6", "note": "3d5/2 of surface Y bonded to 5 O, and to 2 F of the species; its sort is unchecked against measurements", "r²SCAN": 0.43, "HSE06": 0.47, "PBEsol": 0.4}], "agreement": {"margin": 0.1, "all methods": {"on_each_member's_sign": {"agree": 2, "disagree": 0}, "on_each_pair's_order": {"agree": 0, "disagree": 0, "too_close_to_tell": 1}}, "HSE06 against r²SCAN": {"on_each_member's_sign": {"agree": 2, "disagree": 0}, "on_each_pair's_order": {"agree": 0, "disagree": 0, "too_close_to_tell": 1}, "mean_difference": 0.035, "mean_absolute_difference_as_percent_of_the_mean_size": 7.9, "mean_absolute_difference_in_changes_between_members_as_percent_of_their_mean_size": null}, "PBEsol against r²SCAN": {"on_each_member's_sign": {"agree": 2, "disagree": 0}, "on_each_pair's_order": {"agree": 0, "disagree": 0, "too_close_to_tell": 1}, "mean_difference": -0.04, "mean_absolute_difference_as_percent_of_the_mean_size": 9.0, "mean_absolute_difference_in_changes_between_members_as_percent_of_their_mean_size": null}}}]}